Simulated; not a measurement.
{"formula": "LaNiIn4", "space_group": "Cmcm", "property": "plasma frequency and Fermi velocity", "method": {"name": "r²SCAN", "program": "The DFT code and BoltzTraP2 26.3.1", "known_error": "In our tests on 28 metals, its plasma frequencies missed the measured ones by 13% in the median and were mostly too high, most of all in the magnets Fe and FeSn, at 1.7 and 2.6 times the measured."}, "notes": ["BoltzTraP2 interpolated the bands from 2352 irreducible k-points. The sums over the Fermi surface are at 300 K, without spin–orbit coupling. The plasma frequency is Drude's, unscreened. All electrons are taken to have one mean free path λ, which isn't calculated. Correlations that make electrons heavier are left out."], "values": {"plasma_frequency_eV": 4.14, "rms_fermi_velocity_1e5_m_per_s": 6.34, "resistivity_times_mean_free_path_1e-16_ohm_m2": 19.7, "lowest_plasma_frequency_eV": 3.22, "highest_plasma_frequency_eV": 4.72, "resistivity_times_mean_free_path_along_best_axis_1e-16_ohm_m2": 15.9, "resistivity_times_mean_free_path_along_worst_axis_1e-16_ohm_m2": 30.2}, "structure": {"cell": {"a": 4.497, "b": 16.949, "c": 7.24}, "sites": [["La", "4c", 0, 0.3831, 0.25], ["Ni", "4c", 0, 0.7263, 0.25], ["In", "4a", 0, 0, 0], ["In", "4c", 0, 0.5768, 0.25], ["In", "8f", 0, 0.1899, 0.0495]], "relaxed_in": "r²SCAN", "starting_structure": "a measured one from the Crystallography Open Database"}, "ground_state": {"method": "r²SCAN", "program": "dft", "energy_above_hull_meV_per_atom": 0, "magnetic_order": "none"}, "notes_on_the_results": {"notes": ["The plasma frequency is 4.72 eV along a, 4.33 along c and 3.22 along b, with a root mean square of 4.14.", "The resistivity times λ is 15.9 × 10⁻¹⁶ Ω m² along a, 17.9 along c and 30.2 along b, with a harmonic mean of 19.7."]}, "run_times": {"this_property": ["r²SCAN single point with band energies, 10 runs (12 atoms, 162 k-points): from 12 s (bands at 80 k-points) to 61 s (bands at 1,176 k-points) on 16 vCPUs (AMD EPYC), summing to 5.1 min.", "BoltzTraP2, band interpolation and Boltzmann transport, 5 runs (12 atoms, 7 bands): from 6 s (80 irreducible k-points) to 45 s (2,352 irreducible k-points) on 4 vCPUs (AMD EPYC), summing to 75 s.", "Together these used 87 vCPU-minutes."]}}